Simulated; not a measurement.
{"formula": "Cs6SI2Cl2", "space_group": "C2/m", "property": "refractive index and optical absorption", "method": {"name": "r²SCAN+rVV10 by independent particles, moved to HSE06's gap, without excitons, local fields, phonons or spin–orbit coupling", "program": "dft", "known_error": "In our tests on 54 crystals with direct gaps over 1.2 eV, it missed the refractive index measured below the gap by 3% on average, while Abbe numbers were about a quarter too high, and absorption near the edge was often only half the measured."}, "notes": ["If p, d or f levels of I form a band edge, spin–orbit coupling mixes them, which can brighten a weak or forbidden transition, though not one that parity forbids, and can shrink the spread between polarisations.", "The onsets share the error of HSE06's gap. In our tests on 150 semiconductors to which it gave 1 to 4 eV, HSE06 missed the measured gap by 0.3 eV on average, and was up to about 1 eV too narrow in ionic ones.", "The remaining notes are on the crystal's structure and ground state.", "The gap in r²SCAN+rVV10 is typically 20 to 30% too narrow, by our tests."], "values": {"refractive_index_at_long_wavelengths": 1.65, "electronic_permittivity": 2.73, "refractive_index_at_589_nm": 1.7, "refractive_index_at_589_nm_by_polarisation": {"along b": 1.69, "at 53° from a": 1.69, "at 35° from c": 1.73}, "birefringence_at_long_wavelengths": 0.024, "birefringence_at_589_nm": 0.043, "abbe_number": null, "onset_of_direct_absorption_at_1_per_μm_eV": 2.78, "onset_above_band_gap_eV": 0.06, "onset_of_direct_absorption_at_10_per_μm_eV": 3.32, "direct_absorption_at_589_nm_per_μm": 0, "efficiency_of_an_ideal_solar_cell_0.5_μm_thick_by_direct_absorption_percent": 5.7}, "structure": {"cell": {"a": 8.75, "b": 15.025, "c": 9.286, "beta": 108.08}, "sites": [["Cs", "4i", 0.2418, 0, 0.7871], ["Cs", "8j", 0.2247, 0.1667, 0.2045], ["S", "2a", 0, 0, 0], ["I", "4h", 0, 0.1733, 0.5], ["Cl", "4g", 0, 0.3384, 0]], "relaxed_in": "r²SCAN+rVV10", "starting_structure": "a calculated one from the Alexandria database"}, "ground_state": {"method": "r²SCAN+rVV10", "program": "dft", "energy_above_hull_meV_per_atom": 81, "magnetic_order": "none"}, "notes_on_the_results": {"notes": ["Every transition is moved up by 0.63 eV, which makes the least direct gap 2.73 eV, as in HSE06. That is also its band gap, to within 0.02 eV.", "The transition across r²SCAN+rVV10's least direct gap, at Γ, is weak: its Kane energy 2|p|²/m is 0.57 eV, as a mean over polarisations. That is summed over the 3 transitions within about 0.03 eV of the lowest. The first transition at that point whose mean Kane energy is 1 eV or more lies 2.96 eV higher.", "Some polarisation reaches 1 per μm at 2.75 eV, and at 3.16 eV all of them do, a spread of 0.40 eV. The first polarisation lies at 23° from c and the last along b, 90° apart.", "Up to 10 eV, the mean ε₂, smoothed by 0.1 eV, has peaks of 0.55 at 3.3 eV, 0.89 at 4.8 eV, 2.8 at 7.4 eV and 3.1 at 8.7 eV.", "The mean index rises by 0.0514 from 656 to 486 nm, for an Abbe number of 13.7, which doesn't count, since the crystal absorbs at or near those wavelengths.", "Sunlight (AM1.5G) offers 3.8 mA/cm² above the band gap of 2.72 eV, of which a film 500 nm thick on a mirror, with no reflection at its front, absorbs 2.6. With only the radiative loss of a perfect absorber with that gap, a film's efficiency would be 5.7%."]}, "run_times": {"this_property": ["HSE06 single point with band energies (11 atoms, 3×3×3 k-mesh, bands at 6 k-points): 35 s on 32 vCPUs (Intel Xeon).", "r²SCAN+rVV10 single point with independent-particle optics (11 atoms, 30 k-points, 148 bands, k·p interpolation between the k-points): 94 s on 4 vCPUs (Intel Xeon).", "r²SCAN+rVV10 single point with independent-particle optics (11 atoms, 30 k-points, 1 k-point for the optics, 28 empty bands): 59 s on 4 vCPUs (Intel Xeon).", "Together these used 29 vCPU-minutes."]}}